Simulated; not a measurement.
{"formula": "Rb4Mg3H10", "space_group": "Cmce", "property": "point defect", "of": {"defect": "Sr on Rb's site", "site": ["Rb", "8f", 0, 0.04, 0.3611]}, "method": {"name": "HSE06 supercell at one k-point, with the atoms held where r²SCAN left them after a search in PBEsol, and corrected for its size", "program": "VASP 6.6.1, with our DFT code for the band gap and the permittivities, and pydefect 0.10.1 for the correction"}, "notes": ["Charges from +1 to −1 were calculated, in a supercell of 102 atoms whose images lie 11.4 Å apart. There, at one mean-value k-point, away from Γ, VASP relaxed twelve defect structures with PBEsol, and then, with r²SCAN, the best at each charge that the defect held. A relaxation stops, often at its first step in the second functional, once it is predicted to gain under 4 meV more in the first or 8 meV in the second, and that gain is counted. One that runs out of steps may have up to 50 meV left. The size correction (after Kumagai and Oba) uses a static permittivity of 6.8 to 10.8 by axis. Of two sites it is on the one that is lowest at a charge of +1, by 0.16 eV in PBEsol. Its other charges were started only there, and on another site its levels may differ.", "Only the nearest neighbours are listed, so longer bonds may be left out.", "The remaining notes are on the crystal's structure and ground state.", "The gap in r²SCAN is typically 20 to 30% too narrow, by our tests."], "caution": "Some of these results are doubtful; see the notes after them.", "structure": {"cell": {"a": 6.004, "b": 14.091, "c": 13.393}, "sites": [["Rb", "8f", 0, 0.04, 0.3611], ["Rb", "8f", 0, 0.243, 0.1042], ["Mg", "4a", 0, 0, 0], ["Mg", "8f", 0, 0.1239, 0.844], ["H", "8e", 0.25, 0.3856, 0.25], ["H", "8f", 0, 0.0252, 0.1447], ["H", "8f", 0, 0.2426, 0.3554], ["H", "16g", 0.2135, 0.0988, 0.9616]], "relaxed_in": "r²SCAN", "starting_structure": "a calculated one from the Materials Project"}, "values": {"host_band_gap_eV": 4.46, "stable_charges": [1, 0], "further_charges_may_be_stable": true, "transition_levels": [{"charges": "+1/0", "above_valence_band_eV": null, "below_conduction_band_eV": null}]}, "ground_state": {"method": "r²SCAN", "program": "our DFT code", "energy_above_hull_meV_per_atom": 0, "magnetic_order": "none"}, "notes_on_the_results": {"notes": ["VASP then ran HSE06 on three of the defect's structures and on the perfect cell, with the atoms held. Those are the states that were stable in r²SCAN or might become so, and the hybrid hasn't tested any other charge. The valence-band top is the perfect cell's highest level, moved by r²SCAN's step from its k-point to the true top, and the gap of 4.5 eV is HSE06's by our DFT code.", "As the Fermi level rises through the gap, the defect's charge goes from +1 to 0. (+1/0) isn't settled: at a charge of 0, the study in r²SCAN, with self-interaction taken out, traps its electron, and the hybrid binds it less than that study does, and by under 0.6 eV if at all, on a structure from that study. It isn't known whether the defect can turn negative.", "Counting from the valence-band top, the study from r²SCAN's energies, in the same gap, has (+1/0) at 3.72 eV. That study's energy at a charge of 0 isn't plain r²SCAN's, whose self-interaction tends to spread a carrier. The trapped electron's energy is taken from its orbital, as calculated in the same structure without that carrier. Not all of that study's levels are settled.", "At a charge of +1, it has 10 H at 2.55 to 2.94 Å, where Rb had 10 H at 2.86 to 3.05 Å.", "With self-interaction taken out, the study in r²SCAN traps an electron 0.75 eV from the conduction-band bottom, at a charge of 0. Methods can differ by half an eV or more on such a carrier, even on one structure.", "At a charge of −1 the extra electrons spread widely from each of the search's usual starting structures that settled in PBEsol, whose conduction band lies too low. So four distorted starting structures were relaxed again at a k-point where that band lies 0.23 eV higher. None gave a settled structure with those electrons localised in the gap. A DX centre isn't ruled out.", "These further numbers aren't settled. A state at a charge of 0 isn't counted, since a carrier is bound less than in r²SCAN with its self-interaction taken out. If it is counted, then by HSE06's own states, at +1 and 0, (+1/0) lies 0.34 eV below the conduction-band bottom.", "No starting structure put a second electron into the first one's distortion, so a state with two may lie lower than any here, which would deepen its level or add one.", "HSE06 often makes so wide a gap too narrow, by a few tenths of an eV or, in the widest, by over 2 eV, so levels may lie further from one edge or both than is given, and one just inside the true gap may be missed."], "on_the_method": {"known_error": "Twenty donors' levels were 0.13 eV from measured ones on average, but the eight deeper than 0.1 eV were 0.3 off and the worst 1.2."}}, "run_times": {"this_property": ["Our DFT code, r²SCAN single point (34 atoms, 16 k-points): 17 s on 4 vCPUs (Intel Xeon).", "Our DFT code, HSE06 single point with band energies (34 atoms, 12 k-points, bands at 4 k-points): 3.0 min on 16 vCPUs (Intel Xeon).", "Our DFT code, r²SCAN single point with band energies (34 atoms, 40 k-points, bands at 4 k-points): 16 s on 16 vCPUs (Intel Xeon).", "Our DFT code, r²SCAN DFPT Γ-point phonons, permittivity and Born charges with their ground state (34 atoms, 16 k-points, further k-points of its own for the field's response): 1.7 min on 16 vCPUs (Intel Xeon).", "pydefect, finite-size charge corrections, 18 runs: 2 to 6 s each on 4 vCPUs (AMD EPYC), summing to 60 s.", "Its runs, timed or not, include those on the perfect crystal, and the semilocal search for the defect's structures."]}}